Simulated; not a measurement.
{"formula": "La4Bi2O9", "space_group": "P1", "property": "point defect", "of": {"defect": "Pb on Bi's site", "site": ["Bi", "1a", 0.6219, 0.0811, 0.3179]}, "method": {"name": "r²SCAN supercell at one k-point, searched from several starting structures in PBEsol, relaxed in VASP, given its energies by single points in our DFT code, corrected for its size, and set against HSE06's band edges", "program": "VASP 6.6.1 for the supercells' structures, with our DFT code for their energies, our DFT code for the band edges and the permittivity, and pydefect 0.10.1 for the correction", "known_error": "Twenty-four acceptors' levels were 0.26 eV from measured ones on average, and mostly too deep, and localised holes were up to 0.8 eV too deep; formation energies were 0.5 eV off for Schottky and Frenkel pairs, nearly all in halides, and a like calculation of neutral oxygen vacancies was 0.8 eV off. All those tests but the oxygen vacancies' had VASP's energies for the supercells, and not our DFT code's. The cells weren't relaxed again in our DFT code, which would usually change the energies only slightly."}, "notes": ["Only the nearest neighbours are listed, so longer bonds may be left out. In such a compound of Bi, HSE06's gap may be too wide as well as too narrow, and the levels' depths err with it. The edges' error also passes into the formation energies of charged states, and of those with a shallow or localised carrier.", "The remaining notes are on the crystal's structure and ground state.", "With spin–orbit coupling a gap in r²SCAN is usually too narrow, so it needn't be nearer the real one than the gap without."], "caution": "Some of these results are doubtful; see the notes after them.", "structure": {"cell": {"a": 5.815, "b": 5.842, "c": 9.325, "alpha": 108.78, "beta": 93.94, "gamma": 92.45}, "sites": [["La", "1a", 0, 0, 0], ["La", "1a", 0.0092, 0.3597, 0.723], ["La", "1a", 0.0465, 0.6783, 0.3611], ["La", "1a", 0.5638, 0.4941, 0.0176], ["Bi", "1a", 0.4609, 0.8434, 0.7441], ["Bi", "1a", 0.6219, 0.0811, 0.3179], ["O", "1a", 0.1668, 0.598, 0.5796], ["O", "1a", 0.2702, 0.1703, 0.8591], ["O", "1a", 0.2928, 0.7077, 0.9003], ["O", "1a", 0.3832, 0.7468, 0.2599], ["O", "1a", 0.7608, 0.6578, 0.844], ["O", "1a", 0.7666, 0.1747, 0.8648], ["O", "1a", 0.8241, 0.8332, 0.1748], ["O", "1a", 0.837, 0.3302, 0.2028], ["O", "1a", 0.8519, 0.0498, 0.4926]], "relaxed_in": "r²SCAN", "starting_structure": "a calculated one from the Materials Project"}, "values": {"host_band_gap_eV": 3.61, "stable_charges": [0, -1], "further_charges_may_be_stable": true, "transition_levels": [{"charges": "0/-1", "above_valence_band_eV": 0.99, "below_conduction_band_eV": 2.61, "kind": "hole localised at the defect"}], "formation_energy_with_fermi_level_at_valence_band_top_eV": {"0": 0.59, "-1": 1.58}, "formation_energy_with_fermi_level_in_mid_gap_eV": -0.22, "growth_for_these_energies": {"favours_the_defect": "most", "chemical_potentials_from_elements_at_0_K_eV": {"Pb": -1.47, "Bi": -1.81}, "in_equilibrium_with": ["the phases into which the crystal would decompose, in its place", "solid La₂O₃ from the Materials Project", "solid La₃Bi₅O₁₂ (structure by analogy)", "solid La₃BiO₇ from Alexandria", "solid Pb₄La₂O₇"]}, "unpaired_electrons": {"0": 1, "-1": 0}}, "ground_state": {"method": "r²SCAN", "program": "our DFT code", "energy_above_hull_meV_per_atom": 96, "magnetic_order": "none"}, "notes_on_the_results": {"notes": ["Charges from +1 to −1 were calculated, in a supercell of 60 atoms whose images lie 10.6 Å apart. There, at one mean-value k-point, away from Γ, VASP relaxed ten defect structures with PBEsol, and then, with r²SCAN, the best at each charge that the defect held. A relaxation stops, often at its first step in the second functional, once it is predicted to gain under 4 meV more in the first or 8 meV in the second, and that gain is counted. One that runs out of steps may have up to 50 meV left. The size correction (after Kumagai and Oba) uses a static permittivity of 11 to 25 by axis. Of two sites it is on the one that is lowest at a charge of −1, by 0.18 eV in PBEsol. Its other charges were started only there, and on another site its levels may differ.", "Aligned by the mean electrostatic potential, HSE06's valence-band top lies 0.43 eV below r²SCAN's, and its conduction-band bottom 0.29 eV above r²SCAN's, whose gap is 2.89 eV with the supercell's settings. These values leave out spin–orbit coupling, which narrows the ground state's gap by 0.13 eV. Unless it is said below, a deep level stays put while those edges move, so its depth changes by that edge's shift.", "The formation energies and levels are from single points in our DFT code with r²SCAN, at the same k-point, on the structures that VASP relaxed: the perfect cell's and the defect's at charges of +1, 0 and −1, and also as the trapped hole distorts it. The elements' energies are our DFT code's too, as the chemical potentials are. The structures, the spins, the orbitals that decide which states count and the relaxation that follows a capture are VASP's. So are r²SCAN's own gap and band edges above, and the energy by which the perfect crystal traps a carrier, which therefore compares only roughly with the energies here.", "At the level (0/−1) the hole is localised on and around one O (one with 2 La and 1 Pb neighbours). Its energy is taken from the orbital that it empties, in the distorted cell with that orbital filled, since r²SCAN would spread it out, and moves with the valence-band top from r²SCAN to HSE06. In our tests holes that spread this far over their neighbours came out 0.2 to 0.3 eV too deep in a cell of the usual size. It isn't known whether the defect can turn positive, since no starting structure put a second hole into the first one's distortion.", "At a charge of −1, it has 4 O at 2.22 to 2.62 Å, where Bi had 4 O at 2.09 to 2.42 Å. At a charge of 0 the defect has the localised hole. 25% of its orbital is on one O, with 25% on one Pb and 36% in all on two more O nearby. The first O's 2 bonds to La, of 2.23 to 2.46 Å, lengthen by between 0.09 and 0.17 Å, and its bond to Pb, of 2.43 Å, shortens by 0.18 Å. The O moves 0.32 Å relative to those neighbours.", "These energies put the crystal 96 meV per atom above its competing phases of other formulas, so it is taken as level with them, which narrows the chemical potentials' range or fixes them.", "The following capture's numbers are only for information, and aren't settled, since the carrier is loosely trapped, and in GaN such a one's emission came out 0.8 eV too low. At a charge of 0 the defect can capture an electron from the conduction-band bottom, which frees 2.61 eV. The atoms then move, by 3.5 amu^½ Å in mass-weighted distance, and give 1.05 eV to phonons, so the emission peaks at 1.56 eV. Of that relaxation, 0.34 eV is the correction for the cell's size, mostly for the ions' polarisation beyond it. The motion and its forces are only those within the cell. By the forces that set off that motion, the phonons' mean energy is 47 meV, and so the Huang–Rhys factor is 22. That makes the band 0.52 eV wide at half its height in the cold, and 0.62 eV at 300 K. The two states' parabolas cross 0.58 eV up, which is the classical barrier to capture without light. Any error in HSE06's gap passes into these energies.", "Spin–orbit coupling is left out, and could move a level in the 6p shell of Pb by half an eV or more, though hardly one in its 6s shell. Much of the conduction-band bottom lies on La, whose 4f levels r²SCAN misplaces, so the defect's levels are less sure than usual. At a charge of +1, r²SCAN's own state would be stable. It is left out, since this method can't put a further hole's energy on the same footing as the trapped first one's, so the defect may well turn positive.", "These further numbers aren't settled. A state at a charge of +1 isn't counted, since this method can't put a further, loosely held hole on the same footing as the trapped first one. If it is counted, then by r²SCAN's own states, at +1, 0 and −1, without the trapped one, (+1/−1) lies 0.89 eV above the valence-band top.", "By this method a hole also traps itself in the perfect crystal, by 0.76 eV, so no more than the rest of its depth binds it to the defect.", "O₂ is taken as no richer than at 1000 K and 1 bar, and all else is at 0 K. With the Fermi level less than 2.02 eV below the conduction-band bottom its energy is below zero, so it would form until it had pushed the Fermi level back. No growth is in equilibrium with so unstable a crystal. Its own atoms' chemical potentials are on average 0.10 eV higher than those that are used, and one element's may be many times that, which would shift the formation energies, but not the levels.", "The remaining notes are on the crystal's structure and ground state.", "The crystal's relaxation moved far from the starting structure.", "Without spin–orbit coupling, a wide gap in r²SCAN of an oxide of Bi is typically within about 10% of the measured edge of absorption."]}, "run_times": {"this_property": ["Our DFT code, r²SCAN single point (15 atoms, 36 k-points): 20 s on 4 vCPUs (Intel Xeon 6975P-C).", "Our DFT code, HSE06 single point with band energies (15 atoms, 36 k-points, bands at 3 k-points): 2.9 min on 16 vCPUs (AMD EPYC).", "Our DFT code, r²SCAN single point with band energies (15 atoms, 75 k-points, bands at 4 k-points): 68 s on 4 vCPUs (Intel Xeon Platinum 8124M).", "Our DFT code, r²SCAN DFPT Γ-point phonons, permittivity and Born charges with their ground state (15 atoms, 36 k-points, further k-points of its own for the field's response): 65 s on 16 vCPUs (AMD EPYC).", "pydefect, finite-size charge corrections, 17 runs: 2 to 4 s each on 4 vCPUs, summing to 53 s.", "Our DFT code, r²SCAN single point, 5 runs (60 atoms, 1 k-point): from 33 s (charged cell) to 78 s (spin-polarised) on 4 vCPUs (Intel Xeon), summing to 3.7 min.", "Our DFT code, r²SCAN single point with band energies (15 atoms, 75 k-points, bands at 14 k-points): 62 s on 4 vCPUs (Intel Xeon).", "Its runs, timed or not, include those on the perfect crystal, and any on an element, but not those behind its hull of competing phases."]}}